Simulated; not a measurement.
{"material": "amorphous Sn₃₉Zn₃₆Ga₂₅ oxide", "family": "amorphous oxide semiconductors", "design": {"base": "Zn", "second": "Sn", "second_percent": 39, "third": "Ga", "third_percent": 25, "fourth": null, "fourth_percent": 0}, "nominal_atomic_percent": {"Ga": 9.94, "O": 60.24, "Sn": 15.51, "Zn": 14.31}, "method": "One cell of this glass, which learned potentials quenched from the melt and DFT then relaxed. One cell's values scatter about the glass's. Springs kept the hot anions from pairing. So fast a quench leaves more disorder than a real glass has, and the composition may really crystallise or unmix. VASP then calculated the cells in r²SCAN+rVV10 at one k-point, without spin. A cell counts as relaxed if no force is over 0.15 eV/Å. A learned potential proposes how the ions follow a strain or a field, and directions in which it slides are pinned. That can leave one cell's modulus a fifth too high. The moduli are Voigt's averages, an upper bound. Neighbours are counted within 1.32 times the cation's usual distance to its three nearest anions, and their means are over the cations. The mean bond length averages each kind of bond's median. The formation energy is from the elements' crystals and molecules, whose runs had their own cutoff and k-meshes, with no correction. The electrons' responses are plain r²SCAN's. The spectrum is of independent electrons on a finer mesh, with the empty bands raised by HSE06's shift. Tauc's line is fitted where α is 30,000 to 200,000 per cm, and no gap is given where it ends well below the cells' lowest transitions. The index is at 633 nm, from ε∞ in a finite field, with that spectrum's dispersion.", "check_against_measurements": {"summary": "Against measurements on dense films and bulk glasses of oxides and oxynitrides, this method's mean error, and its root-mean-square error in a change, were: density 1% low and 5% (45 cases); Young's modulus 18% low and 21% (29 cases); index 1% high and 3% (34 cases); dielectric constant κ 3% low and 37% (76 cases); Tauc gap 13% low and 23% (31 cases, and 1 with no value). Over amorphous materials of all sorts, they were 1% high and 2% for 50 bond lengths, and 1% high and 13% for 53 coordination numbers. No formation energy or thermal conductivity was compared.", "properties": {"density": {"bar": "met", "least_change_taken_as_resolved": "12%"}, "Young's modulus": {"bar": "missed, with an error in a change of 21% (23% among films), against a bar of 11% and 64% for predicting no change", "least_change_taken_as_resolved": "26%"}, "refractive index": {"bar": "missed, with an error in a change of 4.1% among films, against a bar of 3.5% and 19% for predicting no change", "least_change_taken_as_resolved": "7%"}, "dielectric constant κ": {"bar": "missed, with an error in a change of 37% (45% among films), against a bar of 15% and 90% for predicting no change", "least_change_taken_as_resolved": "57%"}, "mean bond length": {"bar": "missed, with an error in a change of 2.7% among films, against a bar of 2% and 22% for predicting no change", "least_change_taken_as_resolved": "4%"}, "mean coordination number": {"bar": "missed, with an error in a change of 13% (15% among films), against a bar of 10% and 69% for predicting no change", "least_change_taken_as_resolved": "17%"}}}, "atoms_in_the_cell": {"Ga": 10, "O": 62, "Sn": 16, "Zn": 15}, "density_g_per_cm3": 6.004, "youngs_modulus_gpa": 123.56, "mean_coordination": 5.024, "mean_bond_length_angstrom": 2.011, "formation_energy_ev_per_atom": -1.756, "bulk_modulus_gpa": 109.757, "shear_modulus_gpa": 47.075, "failures": [], "structure_from_the_learned_potential": {"cubic_cell_side_angstrom": 10.825, "positions_angstrom": {"Ga": [[7.499, 8.281, 6.111], [7.235, 10.53, 4.319], [7.775, 3.457, 8.541], [9.735, 0.678, 2.847], [7.129, 5.293, 3.619], [9.112, 5.495, 6.364], [2.472, 4.604, 10.778], [5.321, 4.071, 0.022], [2.258, 7.352, 4.566], [10.087, 5.51, 3.448]], "O": [[5.99, 3.91, 6.244], [1.572, 4.655, 9.148], [4.014, 0.446, 5.404], [6.198, 3.262, 9.407], [1.918, 7.58, 7.843], [7.559, 9.842, 7.348], [5.172, 0.328, 9.892], [10.5, 2.129, 3.608], [1.473, 1.286, 5.622], [6.86, 5.34, 10.723], [10.65, 7.112, 2.725], [4.022, 2.116, 7.586], [4.121, 5.495, 0.376], [9.935, 0.377, 9.107], [9.112, 3.693, 5.821], [10.468, 2.013, 7.254], [6.785, 7.843, 9.554], [3.091, 6.082, 5.624], [5.212, 3.104, 1.61], [6.208, 1.376, 4.371], [5.679, 9.463, 4.571], [2.404, 10.771, 8.512], [10.711, 9.988, 6.671], [2.767, 0.649, 0.372], [6.183, 7.192, 6.627], [10.165, 4.565, 1.818], [8.859, 8.18, 0.782], [3.044, 9.184, 2.067], [0.593, 9.0, 0.413], [3.844, 8.459, 10.425], [2.438, 0.703, 3.019], [0.044, 5.721, 7.217], [0.528, 7.712, 5.202], [10.343, 0.518, 1.016], [5.474, 7.962, 1.631], [2.12, 3.521, 1.398], [5.15, 0.369, 2.115], [0.101, 10.081, 3.291], [9.226, 3.349, 9.769], [8.219, 5.144, 7.974], [3.56, 3.113, 3.988], [7.958, 2.539, 1.03], [10.008, 8.217, 9.059], [0.566, 4.528, 4.279], [7.928, 5.929, 2.069], [9.615, 5.89, 10.361], [8.549, 0.839, 5.29], [2.857, 9.095, 4.877], [1.746, 6.416, 0.44], [8.275, 8.985, 4.628], [2.865, 6.558, 2.999], [7.77, 10.507, 10.346], [7.953, 0.318, 2.666], [3.706, 3.224, 10.066], [8.949, 7.379, 6.849], [4.203, 5.538, 7.985], [4.791, 9.084, 7.994], [7.458, 3.474, 3.579], [7.63, 1.935, 7.496], [5.463, 5.776, 3.941], [8.653, 5.956, 4.574], [1.936, 3.653, 6.485]], "Sn": [[6.4, 9.864, 9.022], [3.533, 7.281, 1.218], [6.589, 1.911, 2.414], [3.278, 2.235, 5.725], [0.164, 2.927, 5.5], [7.361, 2.634, 5.489], [4.06, 10.321, 3.597], [9.085, 0.473, 7.206], [10.736, 7.06, 0.751], [7.023, 7.225, 0.754], [0.054, 7.986, 7.185], [2.211, 5.497, 7.385], [8.555, 4.435, 0.664], [9.638, 9.685, 10.415], [3.516, 1.359, 9.411], [1.449, 10.472, 1.578]], "Zn": [[1.236, 10.333, 4.915], [8.469, 6.901, 8.867], [5.235, 7.124, 8.376], [10.504, 4.659, 8.97], [3.695, 4.952, 3.666], [4.506, 9.565, 6.206], [0.993, 0.712, 7.619], [2.869, 8.918, 8.878], [8.982, 1.514, 10.528], [4.43, 10.103, 0.619], [9.958, 8.441, 3.946], [3.429, 2.237, 2.057], [4.999, 3.74, 7.964], [0.715, 3.331, 2.549], [5.179, 5.744, 5.857]]}}, "structure_relaxed_by_dft": {"cubic_cell_side_angstrom": 10.812, "positions_angstrom": {"Ga": [[7.476, 8.262, 6.089], [7.217, 10.504, 4.298], [7.768, 3.441, 8.525], [9.719, 0.677, 2.861], [7.116, 5.289, 3.616], [9.099, 5.488, 6.36], [2.473, 4.607, 10.768], [5.324, 4.074, 0.028], [2.245, 7.333, 4.557], [10.077, 5.511, 3.444]], "O": [[5.935, 3.873, 6.214], [1.573, 4.648, 9.137], [4.025, 0.438, 5.401], [6.196, 3.245, 9.403], [1.912, 7.569, 7.828], [7.549, 9.834, 7.322], [5.181, 0.331, 9.889], [10.494, 2.131, 3.615], [1.484, 1.288, 5.623], [6.85, 5.352, 10.707], [10.662, 7.109, 2.72], [4.017, 2.1, 7.593], [4.128, 5.503, 0.395], [9.944, 0.371, 9.081], [9.096, 3.683, 5.809], [10.449, 2.021, 7.246], [6.775, 7.849, 9.549], [3.092, 6.068, 5.622], [5.21, 3.114, 1.623], [6.198, 1.371, 4.361], [5.665, 9.423, 4.551], [2.397, 10.758, 8.52], [10.707, 9.98, 6.657], [2.763, 0.66, 0.383], [6.162, 7.171, 6.621], [10.156, 4.563, 1.811], [8.851, 8.184, 0.788], [3.03, 9.169, 2.072], [0.602, 8.997, 0.415], [3.834, 8.445, 10.408], [2.425, 0.704, 3.027], [0.04, 5.7, 7.209], [0.513, 7.686, 5.202], [10.332, 0.527, 1.016], [5.464, 7.995, 1.623], [2.123, 3.517, 1.398], [5.14, 0.371, 2.114], [0.103, 10.065, 3.289], [9.225, 3.349, 9.75], [8.169, 5.14, 7.953], [3.553, 3.099, 3.977], [7.948, 2.54, 1.024], [10.001, 8.211, 9.052], [0.574, 4.531, 4.283], [7.921, 5.934, 2.069], [9.602, 5.888, 10.342], [8.552, 0.828, 5.26], [2.846, 9.08, 4.879], [1.746, 6.413, 0.431], [8.252, 8.951, 4.59], [2.85, 6.542, 2.987], [7.775, 10.504, 10.319], [7.935, 0.307, 2.642], [3.708, 3.225, 10.06], [8.933, 7.377, 6.846], [4.192, 5.53, 8.002], [4.785, 9.078, 7.988], [7.46, 3.466, 3.569], [7.612, 1.914, 7.476], [5.441, 5.773, 3.921], [8.637, 5.96, 4.572], [1.946, 3.651, 6.478]], "Sn": [[6.399, 9.856, 9.0], [3.521, 7.278, 1.218], [6.582, 1.908, 2.403], [3.295, 2.233, 5.724], [0.178, 2.929, 5.499], [7.348, 2.628, 5.476], [4.045, 10.303, 3.594], [9.079, 0.469, 7.184], [10.723, 7.056, 0.745], [7.019, 7.235, 0.766], [0.048, 7.982, 7.181], [2.209, 5.489, 7.381], [8.545, 4.436, 0.656], [9.638, 9.683, 10.405], [3.52, 1.353, 9.417], [1.447, 10.468, 1.581]], "Zn": [[1.227, 10.32, 4.924], [8.447, 6.892, 8.855], [5.221, 7.116, 8.379], [10.495, 4.653, 8.954], [3.681, 4.931, 3.643], [4.496, 9.534, 6.198], [0.995, 0.721, 7.621], [2.857, 8.904, 8.863], [8.993, 1.521, 10.514], [4.457, 10.063, 0.626], [9.947, 8.43, 3.937], [3.428, 2.223, 2.047], [4.982, 3.736, 7.972], [0.722, 3.338, 2.552], [5.154, 5.731, 5.846]]}}, "run_times": ["melt and quench on the learned potential PET-MAD-S 1.6 (with VASP's single points, to correct its pressure), 5 runs (98 to 103 atoms): 2,293 to 3,736 s each on 16 vCPUs (AMD EPYC, Intel Xeon).", "r²SCAN+rVV10 relaxation in VASP, 6 runs (98 to 103 atoms): 740 to 1,159 s each on 16 vCPUs (AMD EPYC, Intel Xeon).", "r²SCAN response to a field in VASP, 4 runs (98 to 103 atoms): 1,585 to 3,627 s each on 16 vCPUs (AMD EPYC, Intel Xeon).", "r²SCAN+rVV10 force constants in VASP, 4 runs (98 to 103 atoms): 1,291 to 2,538 s each on 16 vCPUs (AMD EPYC).", "r²SCAN+rVV10 elastic constants in VASP, 6 runs (98 to 103 atoms): 2,667 to 3,435 s each on 16 vCPUs (AMD EPYC, Intel Xeon).", "HSE06 levels in VASP, 4 runs (98 to 103 atoms): 224 to 567 s each on 16 vCPUs (AMD EPYC, Intel Xeon).", "r²SCAN optical spectrum in VASP, 4 runs (98 to 103 atoms): 1,122 to 3,028 s each on 16 vCPUs (AMD EPYC, Intel Xeon).", "melt and quench on the learned potential PET-MAD-S 1.6 (101 atoms): 9,873 s on 4 vCPUs (AMD EPYC)."]}